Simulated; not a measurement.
{"formula": "TiMoN2", "space_group": "P4/mmm", "property": "magnetic ground state among collinear orders", "method": {"name": "r²SCAN", "program": "dft", "known_error": "On metals with no moment on V to Ni or in an f shell in our tests, it told rightly whether a magnet has a net moment or is an antiferromagnet in 4 of 7, gave moments to 7 of 18 that have no magnetic order, and made weak magnets' moments several times too large. Its competing phases and elements may have used one too. Put on one zero, their energies agreed within 0.13 meV per atom in nine of ten, but about one magnetic run in fifty ended in another state."}, "notes": ["The moments are spins alone, and a site's is that within a sphere whose radius is about 0.4 of its atom's shortest bond.", "A label such as N2 counts that element's sites, in the structure's order."], "caution": "Some of these results are doubtful; see the notes after them.", "values": {"magnetic_order": "antiferromagnetic", "kind_of_order_is_decided_in_this_method": true, "net_moment_μB_per_formula_unit": 0.0, "site_moments_μB": {"Mo": [0.66, -0.66], "N2": [0.04, -0.04]}, "list_of_orders": [{"order": "the ground state's order (spins opposed in all of the Mo–Mo pairs at 3.02 Å and none at 4.29 Å)", "energy_meV_per_magnetic_atom": -34}, {"order": "spins opposed in all of the Mo–Mo pairs at 3.02 Å and all at 4.29 Å (0.4 μB on Mo)", "energy_meV_per_magnetic_atom": -8.9}, {"order": "no moments", "energy_meV_per_magnetic_atom": 0}]}, "structure": {"cell": {"a": 3.03, "c": 4.3}, "sites": [["Ti", "1a", 0, 0, 0], ["Mo", "1d", 0.5, 0.5, 0.5], ["N", "1b", 0, 0, 0.5], ["N", "1c", 0.5, 0.5, 0]], "relaxed_in": "r²SCAN", "starting_structure": "an ordered model of a disordered alloy, made by putting other elements into a structure from the Materials Project or the Crystallography Open Database and relaxing it with the learned potential PET-OMat"}, "ground_state": {"method": "r²SCAN", "program": "dft", "energy_above_hull_meV_per_atom": 195}, "notes_on_the_results": {"notes": ["By their coarse meshes of k-points, the list's energies can be several meV off.", "Spins are opposed in all of the Mo–Mo pairs at 3.03 Å and in none at 4.28 Å. The spins form alternating (110) layers, 2.1 Å apart. The pairs that N bridges at over 140° are Mo–N–Mo at 4.28 Å (180°) and 4.30 Å (180°), all parallel. Only some starts reach its moments, and DFT often gives such a metal moments that the real one lacks, so this one's may not be real.", "This is the lowest state found from nine collinear starts. The list's distances and energies, per Mo, are from rougher runs with fewer k-points, on the structure relaxed from parallel spins. With the two compared states relaxed and with the full k-points, this state lies 27 meV per Mo below the state without moments."]}}